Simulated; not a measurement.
{"formula": "ScPd2Cu2", "space_group": "C2/m", "property": "Bader charges", "method": {"name": "r²SCAN, with Bader's analysis of the density", "program": "our DFT code", "known_error": "In our tests on over 100 crystals, our DFT code's and VASP's mean charges of an element differed by 0.01 e in the median, and by about 0.3 e at most, in perchlorates, where our DFT code's match a calculation with all the electrons."}, "notes": ["A Bader charge is not an oxidation state: in a salt it's usually smaller, and in an alloy it also counts how the atoms share the space.", "Our own script averages the atoms' charges, and gives any maximum of the density on a bond between two like atoms of a non-metal or metalloid to those atoms.", "Electrons between the atoms, as in an electride, count as an atom's unless the density has a maximum there."], "values": {"mean_charges_e": {"Sc": 1.63, "Pd": -0.69, "Cu": -0.13}, "mean_basin_volumes_Å3": {"Sc": 9.9, "Pd": 18.1, "Cu": 13.4}}, "structure": {"cell": {"a": 8.485, "b": 3.898, "c": 6.079, "beta": 133.52}, "sites": [["Sc", "2a", 0, 0, 0], ["Pd", "4i", 0.4149, 0, 0.2124], ["Cu", "4i", 0.1886, 0, 0.5944]], "relaxed_in": "r²SCAN", "starting_structure": "a calculated one from the Alexandria database"}, "ground_state": {"method": "r²SCAN", "program": "our DFT code", "energy_above_hull_meV_per_atom": 116, "magnetic_order": "none"}, "run_times": {"this_property": ["Our DFT code, r²SCAN single point with Bader charges (5 atoms, 1,215 k-points): 36 s on 4 vCPUs (Intel Xeon)."]}}